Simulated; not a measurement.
{"formula": "Sr4Hf3ZrO12", "space_group": "P-1", "property": "relaxed structure and formation energy", "method": {"name": "r²SCAN", "program": "dft", "known_error": "On oxides and halides in our tests, it missed measured formation enthalpies by 0.07 eV per atom and volumes by 1% on average. Its competing phases and elements may have used any of our builds. Put on one zero, their energies agreed within 0.13 meV per atom in nine of ten, but about one magnetic run in fifty ended in another state."}, "notes": ["A learned potential took the relaxation's first steps, and DFT finished it. No distortion of lower symmetry was looked for, except any that an order of spins or orbitals brings, so the crystal may be unstable against one.", "The values with spin–orbit coupling rest on a further run, with no atom moved. All the others leave it out.", "The hull is built from a list of measured and predicted phases of these elements, in the same method. Most of those were relaxed by a learned potential and then loosely by DFT, which in a few left the potential's cell as it was.", "In our tests the cohesive energies of 22 transition metals missed by 0.4 eV per atom on average, and a compound carries its elements' errors in proportion.", "A label such as Sr1 counts that element's sites, in the structure's order.", "The formation energy is relative to fcc Sr (ferromagnetic in r²SCAN, unlike the real metal; the moments lower that metal by about 8 meV per Sr atom), hcp Hf, ω-Zr (lower in r²SCAN than its usual form) and O₂ molecules.", "Our list of phases has no other structure of this formula, so none was compared.", "The gap in r²SCAN is typically 20 to 30% too narrow, by our tests."], "caution": "Some of these results are doubtful; see the notes after them.", "structure": {"cell": {"a": 5.775, "b": 5.808, "c": 8.176, "alpha": 89.99, "beta": 89.99, "gamma": 90}, "sites": [["Sr", "2i", 0.0059, 0.4725, 0.2493], ["Sr", "2i", 0.4941, 0.9727, 0.2493], ["Hf", "1a", 0, 0, 0], ["Hf", "1b", 0, 0, 0.5], ["Hf", "1e", 0.5, 0.5, 0], ["Zr", "1h", 0.5, 0.5, 0.5], ["O", "2i", 0.0701, 0.9843, 0.7501], ["O", "2i", 0.2139, 0.716, 0.4629], ["O", "2i", 0.2184, 0.7185, 0.0368], ["O", "2i", 0.2816, 0.2184, 0.0371], ["O", "2i", 0.284, 0.2142, 0.4627], ["O", "2i", 0.4291, 0.4836, 0.7511]], "relaxed_in": "r²SCAN", "before_relaxation": {"source": "a guess, made by putting other elements into another crystal's structure, and relaxing or resizing it with learned potentials", "space_group": "P-1", "cell": {"a": 5.771, "b": 5.809, "c": 8.172, "alpha": 89.99, "beta": 90, "gamma": 89.99}, "sites": [["Sr", "2i", 0.0058, 0.4735, 0.2495], ["Sr", "2i", 0.4943, 0.9735, 0.2494], ["Hf", "1a", 0, 0, 0], ["Hf", "1b", 0, 0, 0.5], ["Hf", "1e", 0.5, 0.5, 0], ["Zr", "1h", 0.5, 0.5, 0.5], ["O", "2i", 0.0707, 0.9841, 0.7502], ["O", "2i", 0.2137, 0.7157, 0.4628], ["O", "2i", 0.2192, 0.7199, 0.0373], ["O", "2i", 0.2807, 0.2197, 0.0377], ["O", "2i", 0.2847, 0.2142, 0.4626], ["O", "2i", 0.4286, 0.4834, 0.7509]]}}, "values": {"formation_energy_eV_per_atom": -3.637, "energy_above_hull_meV_per_atom": 0, "cohesive_energy_eV_per_atom": 6.94, "band_gap_eV": 4.61, "density_g_per_cm3": 7.08, "volume_Å3_per_atom": 13.71, "magnetic_order": "none", "formation_energy_with_spin_orbit_eV_per_atom": -3.635, "band_gap_with_spin_orbit_eV": 4.54, "dimensions_of_bonding": 3, "is_polar": false, "nearest_neighbours_Å": {"Hf–O": 2.08, "Zr–O": 2.1, "Sr–O": 2.52}, "neighbours": {"Sr1 and Sr2": "10 O at 2.52 to 3.27 Å [2 more O at 3.38 to 3.42 Å]", "Hf1, Hf2 and Hf3": "6 O at 2.08 to 2.09 Å [HfO₆ octahedron]", "Zr": "6 O at 2.10 Å [ZrO₆ octahedron]", "O1": "2 Hf at 2.08 and 2.09 Å (157° apart) and 4 Sr (2 at 2.53 to 2.69 and 2 at 3.19 to 3.27 Å)", "O2 and O5": "1 Hf at 2.08 Å, 1 Zr at 2.10 Å (Hf–O–Zr 157°) and 3 Sr at 2.55 to 2.89 Å", "O3 and O4": "2 Hf at 2.08 to 2.09 Å (158° apart) and 3 Sr at 2.56 to 2.90 Å", "O6": "1 Hf at 2.08 Å, 1 Zr at 2.10 Å (Hf–O–Zr 157°) and 4 Sr (2 at 2.52 to 2.69 and 2 at 3.19 to 3.27 Å)"}, "shortest_distances_of_other_pairs_Å": {"Sr–Hf": 3.42, "Sr–Zr": 3.43}, "lowest_mixture_of_other_formulas": [{"formula": "SrHfO3", "space_group": "Pnma", "share_of_atoms": 0.75, "formation_energy_eV_per_atom": -3.652, "structure_is_from": "the Materials Project"}, {"formula": "SrZrO3", "space_group": "Pnma", "share_of_atoms": 0.25, "formation_energy_eV_per_atom": -3.592, "structure_is_from": "the Materials Project"}], "energy_above_that_mixture_meV_per_atom": 0}, "notes_on_the_results": {"notes": ["Through its 10 O, each Sr shares faces with 2 Sr, 3 Hf and 1 Zr, edges with 4 Sr, 3 Hf and 1 Zr, and corners with 8 Sr. Through its 6 O, Hf1 shares faces with 4 Sr, edges with 4 Sr, and corners with 6 Hf (Hf–O–Hf 157 to 158°). Through its 6 O, Hf2 shares faces with 4 Sr, edges with 4 Sr, and corners with 2 Hf (Hf–O–Hf 157°) and 4 Zr. Through its 6 O, Hf3 shares faces with 4 Sr, edges with 4 Sr, and corners with 4 Hf (Hf–O–Hf 158°) and 2 Zr. Through its 6 O, Zr shares faces with 4 Sr, edges with 4 Sr, and corners with 6 Hf.", "The relaxed crystal is itself among the listed phases, one built by analogy with a form of Sr₄Hf₃TiO₁₂.", "No moments survive from a start with parallel spins.", "Whether the band gap is direct is left open, since the calculated cell is nearly 2 copies of a smaller one, whose bands it folds together."]}, "run_times": {"relaxation_and_ground_state": ["The learned potential PET-MAD, first guess at the structure, which DFT may not use (20 atoms): 10 s on 4 vCPUs (Intel Xeon).", "r²SCAN single point, 2 runs (20 atoms): 9 s (36 k-points, spin-polarised) and 21 s (150 k-points) on 16 vCPUs (AMD EPYC).", "r²SCAN single point (20 atoms, 24 k-points): 15 s on 4 vCPUs (AMD EPYC).", "r²SCAN relaxation (20 atoms, 36 k-points, 5 steps): 13 s on 16 vCPUs (AMD EPYC).", "r²SCAN single point with band energies, 2 runs (20 atoms, 36 k-points): 10 s (bands at 30 k-points) and 25 s (bands at 131 k-points) on 16 vCPUs (AMD EPYC).", "r²SCAN single point with band energies (20 atoms, 36 k-points, bands at 15 k-points): 19 s on 4 vCPUs (AMD EPYC).", "r²SCAN+SOC single point with band energies (20 atoms, 24 k-points, bands at 15 k-points): 22 s on 16 vCPUs (AMD EPYC).", "Together these used 30 vCPU-minutes."]}}